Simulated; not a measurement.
{"formula": "BaSr2In2Sb4", "space_group": "C2/m", "property": "Mössbauer parameters", "of": {"nucleus": "121Sb"}, "method": {"name": "r²SCAN+rVV10", "program": "dft", "known_error": "In our tests its isomer shifts missed 16 measured ones by 0.5 mm/s on average, and its quadrupole couplings missed 83 measured ones of various elements, three of them Sb's, by 10% in the median."}, "notes": ["The parameters are for atoms at rest. Velocities are for the γ ray of 37.13 keV. The coupling is eQVzz, for the ground level's tabulated quadrupole moment Q of −543 mb (Stone, IAEA, INDC(NDS)-0833, 2021). A site's number counts its element's sites in the structure's order.", "The isomer shift is against InSb, from the density at the nucleus by a straight line that is fitted to the measured shifts of 16 sites. In our tests that line put InSb itself at +0.47 mm/s, and not at zero. How well it ranks similar crystals hasn't been tested.", "Spin–orbit coupling is left out, which can move the gradients at and beside In and Sb. In our tests it moved some heavy elements' by next to nothing, and Bi's in Bi₂Se₃ by over half."], "structure": {"cell": {"a": 17.25, "b": 4.651, "c": 8.105, "beta": 108.73}, "sites": [["Ba", "2a", 0, 0, 0], ["Sr", "4i", 0.1278, 0, 0.5513], ["In", "4i", 0.3309, 0, 0.0069], ["Sb", "4i", 0.2196, 0, 0.2253], ["Sb", "4i", 0.4808, 0, 0.3013]], "relaxed_in": "r²SCAN+rVV10", "starting_structure": "a calculated one from the Alexandria database"}, "values": {"sites": {"Sb1": {"isomer_shift_mm_per_s": 0.24, "quadrupole_coupling_mm_per_s": 6.68, "Vzz_1e21_V_per_m2": -15.2, "asymmetry": 0.41, "Vzz_axis": "at 72° to its shortest bond (to In)"}, "Sb2": {"isomer_shift_mm_per_s": -0.24, "quadrupole_coupling_mm_per_s": -18.08, "Vzz_1e21_V_per_m2": 41.2, "asymmetry": 0.27, "Vzz_axis": "at 20° to its shortest bond (to In)"}}, "mean_isomer_shift_mm_per_s": 0.0}, "ground_state": {"method": "r²SCAN+rVV10", "program": "dft", "energy_above_hull_meV_per_atom": 61, "magnetic_order": "none"}, "notes_on_the_results": {"notes": ["By Löwdin's projections, Sb1's valence shell holds 1.53 s and 3.72 p electrons, of which the p orbital along the axis of Vzz holds 1.33 electrons, and the two across it 1.19 each on average; Sb2's valence shell holds 1.55 s and 3.71 p electrons, of which the p orbital along the axis of Vzz holds 0.95 electrons, and the two across it 1.38 each on average. These counts move charge from anions to cations, so they compare only between sites with like neighbours, and to about 0.03 electron. In our tests such counts followed large changes of a gradient, but not always those of about 10%. In a few test crystals an s electron was worth about −19 mm/s of shift, and a p electron +1."]}, "run_times": {"this_property": ["r²SCAN+rVV10 single point with electric field gradients, 2 runs (9 atoms): 24 s (648 k-points) and 40 s (1,440 k-points) on 16 vCPUs (AMD EPYC).", "r²SCAN+rVV10 single point (9 atoms, 324 k-points): 21 s on 16 vCPUs (AMD EPYC).", "Together these used 23 vCPU-minutes."]}}